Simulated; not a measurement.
{"material": "amorphous SiO₂/largely crystalline HfO₂ with an oxide layer of 75% Y and 25% P", "family": "dipole layers between amorphous silica and largely crystalline hafnia", "design": {"dopant": "P", "codopant": "Y", "share": 75}, "added_cations_1e14_per_cm2": {"P": 1.81, "Y": 5.44}, "method": "Learned potentials made this structure. NEP89 quenched the two films, and PET-MAD relaxed them, and then, with every mass set to 25 u, melted the middle of the stack at 5000 K, held it at 3200 K for 4.5 ps, cooled it to 1400 K in 9 ps and then to 100 K, and relaxed it. r²SCAN at 500 eV (PAW, Γ point, dipole correction) then relaxed it for up to 12 steps, towards 0.12 eV/Å. Atoms tagged 0 stayed where the potentials put them, and those tagged 2 moved as one body. The undoped stacks' and crystalline oxides' values were calculated beforehand in the DFT code, with the same PAW files. A threshold shift is the vacuum step of a blank, which is the same stack with a layer of HfO₂, less this stack's. In trials with P alone, no chain of bonds joined the silica to the hafnia in 3 of 16 cells. The shift of such a cell is that of two separate faces with the oxide between them, and not of a bonded gate stack.", "check_against_measurements": "This method missed its check: for six elements, differences between mean shifts were 0.32 V off, where 0.25 was allowed and predicting no change gives 0.44. That supports a large change's direction, and not its size. The other quantities are unchecked. No measured shift was compared for P. Measured with Y alone, in other stacks: −0.14 V for 0.1 nm of its oxide, and −0.22 V for 0.7 nm (Zheng et al., IEEE Transactions on Electron Devices, 2022).", "limits": "There is no silicon channel, gate metal or fixed charge, and the layer was put at the interface by hand. The potentials have no explicit long-range electrostatics. PET-MAD's energies favour large dipoles more than r²SCAN's do, so it probably exaggerates differences between layers. The slab's free faces can set its gap. The melt's height is fixed by an assumed volume for each oxide, which the added thickness mostly repeats.", "note": "This is one small glass. Its step scatters from glass to glass by 0.6 to 1.2 V, depending on the layer, so only the mean of many is a prediction. A state's shares are as the DFT code divides it among the atoms, and another division would give other shares.", "zero_of_the_shifts": "The blank only adds HfO₂ to HfO₂, which should shift nothing, yet its vacuum step lies 0.26 ± 0.05 V from that of the stack with no layer, for an unknown cause. So the zero of these shifts is unsure by about that much, and those from the blank were mostly more negative than the measured ones.", "threshold_shift_of_all_cells_V": {"mean": -0.339, "standard_error": 0.076, "cells": 128, "mean_from_the_stack_with_no_layer": -0.074}, "r2SCAN": {"vacuum_step_hafnia_less_silica_eV": 0.323, "slab_gap_eV": 2.751, "highest_filled_state_shares": {"O": 0.94, "Si": 0.0, "Hf": 0.02, "P": 0.0, "Y": 0.03}, "lowest_empty_state_shares": {"O": 0.57, "Si": 0.43, "Hf": 0.0, "P": 0.0, "Y": 0.0}, "threshold_shift_V": -1.377, "largest_force_left_eV_per_angstrom": 0.116, "dopants": {"P": {"effective_coordination_number": 3.83, "oxygen_bond_angstrom": 1.545, "share_of_its_oxygens_on_Si": 0.12, "share_of_its_oxygens_on_Hf": 0.25}, "Y": {"effective_coordination_number": 5.4, "oxygen_bond_angstrom": 2.268, "share_of_its_oxygens_on_Si": 0.27, "share_of_its_oxygens_on_Hf": 0.45}}, "Si_O_Si_bridges": 44, "oxygens_on_one_Si": 7, "O_O_bonds": 0}, "structure_from_the_learned_potentials": {"cell_angstrom": [10.5, 10.5, 30.0], "elements": "O Si O O O Si Si Si Si O O Si O O Si O O Si O O O Si O O O O O Si Si Si O O O O O Si O Si O Si O O O Si Si O O O Si Si O O Si O Si O O O O O O Si O O Si O O O O O O Si Hf O O Hf O Hf O Hf O O Hf O Hf O O O O O Hf Hf Hf O O Hf O O O Hf O Hf O Hf O O O O Hf Hf Hf Hf O Hf O O O Hf O O O O O Hf O Hf O O O O Hf O O O O Hf O O O O O Hf O O P O O O O Y O O Y Y O Y O Y O O Y O O O O P", "tags": "0001011010000111101011011110001101000101110000011001111010000110010101112222112111222211111122212211222211112211122221122121221111122111212222111111111111111111111111", "positions_angstrom": [[9.705, 2.914, 5.544], [5.353, 4.503, 6.955], [2.316, 9.972, 6.069], [5.604, 4.066, 10.848], [0.91, 6.389, 7.885], [0.997, 8.051, 14.078], [8.603, 10.142, 10.954], [0.956, 6.766, 6.286], [2.42, 5.071, 11.51], [6.154, 0.969, 8.151], [7.594, 1.298, 5.982], [10.492, 2.656, 8.695], [0.578, 3.699, 7.599], [9.255, 7.143, 10.692], [4.456, 3.637, 9.765], [1.602, 6.266, 10.58], [1.827, 10.03, 10.67], [9.18, 1.547, 6.321], [7.646, 9.066, 10.088], [6.654, 5.392, 6.576], [9.328, 0.23, 16.985], [2.125, 10.414, 12.259], [1.204, 1.643, 9.073], [3.705, 10.368, 12.408], [8.08, 6.972, 13.175], [7.132, 9.264, 15.365], [7.961, 3.93, 11.418], [7.882, 5.614, 7.581], [3.874, 9.891, 6.606], [2.011, 6.292, 9.071], [2.125, 7.242, 14.925], [6.877, 6.309, 10.522], [5.508, 2.968, 6.438], [1.098, 2.949, 14.604], [10.183, 0.298, 5.971], [0.75, 9.684, 6.534], [4.953, 0.424, 5.903], [7.905, 7.474, 9.848], [9.308, 1.839, 7.92], [0.887, 2.75, 13.049], [9.87, 10.494, 10.047], [9.804, 2.569, 12.691], [0.666, 5.363, 5.462], [6.073, 1.426, 6.585], [3.725, 6.947, 6.768], [9.153, 5.271, 6.737], [5.13, 4.514, 8.576], [3.01, 4.396, 10.035], [8.925, 2.619, 11.36], [10.303, 4.247, 6.278], [4.221, 5.457, 6.311], [9.862, 3.089, 10.093], [0.867, 0.096, 9.51], [9.077, 9.262, 12.233], [7.053, 4.674, 10.318], [3.804, 10.355, 8.17], [1.623, 1.427, 12.474], [2.442, 7.147, 5.832], [4.506, 8.368, 6.531], [0.769, 9.697, 8.168], [0.193, 8.203, 6.069], [4.974, 9.53, 11.875], [5.346, 10.312, 10.455], [7.91, 7.113, 8.232], [4.909, 0.551, 9.12], [0.234, 7.205, 12.878], [7.689, 4.542, 8.802], [4.294, 2.063, 9.543], [3.37, 6.848, 8.364], [3.557, 5.594, 12.426], [10.326, 8.288, 15.19], [9.279, 7.609, 12.291], [0.883, 6.662, 24.099], [0.875, 2.66, 22.531], [0.883, 5.185, 22.715], [4.381, 1.408, 24.111], [9.689, 3.691, 20.769], [2.915, 0.385, 18.629], [2.632, 5.512, 24.531], [0.91, 2.287, 20.418], [9.623, 2.682, 17.222], [1.152, 4.967, 17.051], [6.13, 4.072, 23.005], [6.133, 0.26, 24.538], [0.879, 1.405, 24.111], [7.879, 10.439, 22.717], [9.498, 1.129, 20.507], [2.53, 9.131, 20.844], [5.81, 6.8, 20.106], [2.601, 3.848, 20.911], [6.288, 5.132, 19.048], [4.439, 2.696, 20.376], [7.881, 6.661, 24.102], [4.378, 7.909, 22.524], [0.881, 10.44, 22.71], [1.725, 3.086, 16.488], [2.63, 2.702, 24.485], [7.876, 2.662, 22.525], [4.725, 1.449, 18.634], [9.685, 10.184, 19.013], [6.133, 7.951, 24.479], [7.88, 1.41, 24.109], [4.382, 10.436, 22.722], [2.631, 4.07, 23.009], [7.655, 3.7, 18.762], [4.391, 9.368, 18.836], [6.234, 1.35, 20.654], [2.821, 6.621, 20.422], [6.131, 9.323, 23.007], [9.63, 9.326, 22.995], [6.127, 0.014, 19.213], [2.454, 5.116, 19.0], [8.155, 6.157, 19.476], [4.382, 6.656, 24.106], [2.625, 7.954, 24.476], [9.623, 2.706, 24.487], [7.877, 7.911, 22.516], [1.01, 7.771, 20.377], [0.61, 6.089, 19.392], [9.632, 5.516, 24.529], [4.38, 5.185, 22.716], [6.195, 3.907, 20.892], [9.631, 7.957, 24.466], [4.242, 8.022, 20.39], [4.378, 2.658, 22.526], [2.63, 9.322, 23.001], [3.068, 6.597, 17.714], [4.37, 4.237, 19.047], [9.625, 8.761, 20.771], [6.061, 9.19, 20.882], [7.694, 7.799, 20.376], [9.632, 0.262, 24.527], [6.131, 5.51, 24.53], [0.614, 8.695, 18.6], [5.385, 7.711, 14.566], [7.962, 2.532, 20.393], [2.626, 0.26, 24.53], [5.926, 5.366, 17.107], [7.88, 5.189, 22.714], [0.883, 7.911, 22.513], [6.128, 2.702, 24.48], [9.629, 4.074, 23.01], [9.31, 6.351, 16.883], [7.859, 1.224, 18.546], [5.764, 9.276, 14.671], [4.832, 7.987, 11.607], [1.31, 3.331, 18.765], [1.482, 9.409, 13.332], [7.748, 9.165, 18.908], [5.676, 3.476, 15.988], [6.059, 9.715, 13.13], [4.725, 10.095, 15.329], [5.633, 6.317, 12.752], [9.641, 4.741, 18.357], [8.087, 1.19, 11.237], [0.873, 7.155, 16.924], [2.864, 1.384, 20.41], [4.007, 6.16, 15.784], [2.463, 1.309, 16.997], [5.539, 4.918, 14.46], [8.292, 7.456, 15.388], [1.388, 4.036, 12.15], [7.435, 1.952, 16.165], [3.514, 3.897, 16.17], [0.932, 0.67, 19.113], [8.566, 1.572, 17.093]]}, "structure_after_r2SCAN": {"cell_angstrom": [10.5, 10.5, 30.0], "elements": "O Si O O O Si Si Si Si O O Si O O Si O O Si O O O Si O O O O O Si Si Si O O O O O Si O Si O Si O O O Si Si O O O Si Si O O Si O Si O O O O O O Si O O Si O O O O O O Si Hf O O Hf O Hf O Hf O O Hf O Hf O O O O O Hf Hf Hf O O Hf O O O Hf O Hf O Hf O O O O Hf Hf Hf Hf O Hf O O O Hf O O O O O Hf O Hf O O O O Hf O O O O Hf O O O O O Hf O O P O O O O Y O O Y Y O Y O Y O O Y O O O O P", "tags": "0001011010000111101011011110001101000101110000011001111010000110010101112222112111222211111122212211222211112211122221122121221111122111212222111111111111111111111111", "positions_angstrom": [[9.705, 2.914, 5.544], [5.353, 4.503, 6.955], [2.316, 9.972, 6.069], [5.53, 4.098, 10.838], [0.91, 6.389, 7.885], [0.839, 8.414, 13.949], [8.536, 10.205, 10.886], [0.956, 6.766, 6.286], [2.366, 5.254, 11.484], [6.154, 0.969, 8.151], [7.594, 1.298, 5.982], [10.492, 2.656, 8.695], [0.578, 3.699, 7.599], [9.185, 7.195, 10.683], [4.381, 3.68, 9.752], [1.604, 6.464, 10.57], [1.869, 10.154, 10.649], [9.18, 1.547, 6.321], [7.608, 9.122, 9.985], [6.654, 5.392, 6.576], [9.286, 0.992, 16.812], [2.087, 10.698, 12.201], [1.204, 1.643, 9.073], [3.656, 10.597, 12.416], [8.032, 7.048, 13.148], [7.082, 9.752, 15.378], [7.904, 3.986, 11.379], [7.882, 5.614, 7.581], [3.874, 9.891, 6.606], [2.011, 6.292, 9.071], [2.025, 7.75, 14.816], [6.797, 6.357, 10.467], [5.508, 2.968, 6.438], [1.058, 3.321, 14.496], [10.183, 0.298, 5.971], [0.75, 9.684, 6.534], [4.953, 0.424, 5.903], [7.856, 7.516, 9.823], [9.308, 1.839, 7.92], [0.83, 2.992, 12.971], [9.866, 10.496, 10.047], [9.76, 2.662, 12.657], [0.666, 5.363, 5.462], [6.073, 1.426, 6.585], [3.725, 6.947, 6.768], [9.153, 5.271, 6.737], [5.13, 4.514, 8.576], [2.93, 4.537, 9.944], [8.882, 2.688, 11.324], [10.303, 4.247, 6.278], [4.221, 5.457, 6.311], [9.848, 3.132, 10.067], [0.856, 0.108, 9.502], [8.908, 9.34, 12.193], [6.975, 4.714, 10.289], [3.804, 10.355, 8.17], [1.659, 1.747, 12.333], [2.442, 7.147, 5.832], [4.506, 8.368, 6.531], [0.769, 9.697, 8.168], [0.193, 8.203, 6.069], [4.923, 9.73, 11.941], [5.343, 10.398, 10.483], [7.91, 7.113, 8.232], [4.909, 0.551, 9.12], [0.218, 7.444, 12.768], [7.689, 4.542, 8.802], [4.252, 2.1, 9.495], [3.37, 6.848, 8.364], [3.575, 5.679, 12.344], [10.099, 8.629, 14.969], [9.207, 7.708, 12.265], [0.812, 7.517, 23.908], [0.804, 3.515, 22.34], [0.812, 6.04, 22.524], [4.31, 2.263, 23.921], [9.607, 4.495, 20.564], [2.839, 1.124, 18.529], [2.562, 6.367, 24.34], [0.832, 3.059, 20.272], [9.551, 3.44, 17.028], [0.971, 5.672, 16.866], [6.06, 4.926, 22.814], [6.062, 1.115, 24.347], [0.808, 2.26, 23.92], [7.808, 11.294, 22.526], [9.402, 1.929, 20.344], [2.464, 9.973, 20.618], [5.751, 7.65, 19.928], [2.55, 4.683, 20.718], [6.258, 5.975, 18.936], [4.395, 3.497, 20.186], [7.811, 7.516, 23.911], [4.307, 8.764, 22.333], [0.81, 11.295, 22.519], [1.566, 3.774, 16.385], [2.559, 3.557, 24.295], [7.805, 3.517, 22.335], [4.673, 2.251, 18.416], [9.62, 10.963, 18.848], [6.063, 8.806, 24.288], [7.81, 2.265, 23.919], [4.311, 11.291, 22.532], [2.56, 4.925, 22.819], [7.527, 4.459, 18.55], [4.358, 10.162, 18.665], [6.151, 2.172, 20.464], [2.766, 7.436, 20.238], [6.06, 10.178, 22.816], [9.559, 10.181, 22.805], [6.071, 0.802, 19.029], [2.388, 5.876, 18.854], [8.104, 6.904, 19.461], [4.311, 7.511, 23.916], [2.554, 8.809, 24.286], [9.553, 3.561, 24.297], [7.806, 8.766, 22.326], [0.956, 8.572, 20.188], [0.559, 6.878, 19.216], [9.561, 6.372, 24.338], [4.31, 6.04, 22.525], [6.13, 4.739, 20.716], [9.561, 8.812, 24.276], [4.175, 8.839, 20.224], [4.307, 3.513, 22.335], [2.559, 10.177, 22.811], [2.942, 7.344, 17.566], [4.348, 5.019, 18.844], [9.568, 9.579, 20.579], [6.001, 10.03, 20.704], [7.636, 8.616, 20.217], [9.562, 1.117, 24.336], [6.06, 6.365, 24.339], [0.56, 9.479, 18.411], [5.585, 8.003, 14.524], [7.881, 3.326, 20.224], [2.556, 1.115, 24.339], [5.89, 6.228, 16.998], [7.81, 6.044, 22.523], [0.812, 8.766, 22.322], [6.057, 3.558, 24.29], [9.558, 4.928, 22.82], [9.133, 7.054, 16.92], [7.814, 1.998, 18.376], [5.747, 9.6, 14.654], [4.809, 8.178, 11.739], [1.22, 4.09, 18.62], [1.269, 9.799, 13.227], [7.679, 9.95, 18.733], [5.544, 4.108, 16.246], [6.02, 10.069, 13.13], [4.556, 10.201, 15.277], [5.647, 6.461, 12.763], [9.585, 5.456, 18.289], [8.055, 1.265, 11.14], [0.714, 7.841, 16.806], [2.817, 2.21, 20.244], [3.919, 6.8, 15.728], [2.342, 2.019, 16.908], [5.473, 5.296, 14.527], [7.996, 7.775, 15.352], [1.239, 4.289, 12.045], [7.345, 2.652, 16.014], [3.363, 4.615, 16.204], [0.864, 1.424, 19.03], [8.507, 2.317, 16.919]]}, "run_times": ["melt and quench of 2 cells with the learned potential PET-MAD, 64 runs (166 atoms): 2,109 to 5,119 s each on 4 vCPUs (AMD EPYC, Intel Xeon).", "r²SCAN relaxation, 128 runs (166 atoms): 110 to 1,414 s each on 16 vCPUs (AMD EPYC, Intel Xeon).", "HSE06 single point, 4 runs (166 atoms): 738 to 1,141 s each on 16 vCPUs (Intel Xeon)."]}